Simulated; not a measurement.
{"material": "amorphous Sb₂₆Ge₂₀Se₅₄", "nominal_atomic_percent": {"Ge": 20.0, "Sb": 26.0, "Se": 54.0}, "how_its_cells_were_made": "A learned potential (a NEP) cooled 6 melts of about 100 atoms (starting temperature 1200 K) at 0.7 K/ps, under 0.3 GPa, and another, PET-MAD, annealed them. VASP, in r²SCAN+rVV10 without spin, then relaxed each glass's atoms and volume at 0 K. The melts were cooled under a load, which was chosen to bring six trial glasses near their measured densities. So fast a quench leaves more disorder than a real glass has, and the composition may really crystallise or unmix.", "cell": "Number 4 of 6. One cell's values scatter about the glass's.", "atoms_in_the_cell": {"Ge": 20, "Sb": 26, "Se": 54}, "structure": {"method": "A learned potential's quench, last relaxed in r²SCAN+rVV10 by our DFT code.", "cubic_cell_side_angstrom": 14.385, "positions_angstrom": {"Ge": [[10.63, 8.64, 7.39], [8.61, 6.09, 4.9], [11.57, 11.68, 1.4], [4.88, 9.23, 11.86], [12.61, 12.68, 10.66], [0.26, 12.28, 7.78], [12.42, 6.66, 3.66], [9.3, 3.36, 3.74], [5.47, 4.35, 2.63], [6.46, 10.55, 8.2], [8.06, 11.38, 11.44], [11.05, 14.17, 7.43], [6.99, 2.17, 5.08], [10.28, 4.1, 11.55], [7.94, 9.88, 4.96], [2.81, 13.22, 5.47], [10.14, 7.6, 3.5], [11.57, 8.46, 13.84], [14.14, 6.63, 5.48], [4.34, 1.25, 7.72]], "Sb": [[14.03, 8.64, 0.55], [2.26, 14.12, 13.98], [11.72, 8.12, 11.14], [3.3, 8.76, 6.23], [11.85, 3.95, 6.71], [5.04, 7.95, 3.85], [3.12, 0.87, 3.8], [9.41, 7.72, 0.89], [1.45, 10.07, 10.22], [3.87, 4.04, 10.35], [7.91, 5.06, 9.21], [0.99, 13.0, 10.21], [6.24, 13.1, 14.16], [9.06, 13.6, 4.12], [7.51, 4.6, 14.27], [2.97, 4.81, 5.11], [12.18, 1.15, 10.23], [2.21, 10.94, 2.51], [12.72, 13.91, 0.36], [1.08, 6.8, 9.28], [0.25, 4.02, 12.35], [7.67, 1.17, 11.35], [10.17, 10.42, 10.19], [12.42, 1.19, 4.02], [3.1, 6.21, 13.91], [4.13, 12.76, 12.15]], "Se": [[6.71, 9.8, 2.96], [3.45, 1.51, 9.89], [11.5, 13.25, 5.03], [13.34, 6.94, 7.69], [6.91, 12.47, 9.71], [0.79, 4.23, 9.78], [10.85, 10.76, 13.7], [1.52, 7.91, 4.48], [3.41, 3.72, 12.9], [3.57, 8.92, 1.72], [4.95, 6.89, 12.2], [0.78, 9.98, 7.61], [3.56, 13.14, 1.67], [12.91, 10.12, 2.58], [7.08, 7.86, 5.96], [0.99, 7.02, 12.7], [3.09, 10.41, 12.91], [10.04, 6.23, 6.92], [13.76, 6.3, 1.74], [6.72, 2.69, 1.5], [8.59, 13.25, 12.87], [6.48, 3.7, 10.97], [3.11, 6.37, 7.71], [6.6, 1.85, 7.53], [5.83, 4.36, 5.02], [2.74, 2.26, 6.21], [0.44, 13.11, 5.57], [12.27, 12.05, 8.19], [7.88, 11.98, 6.02], [5.7, 1.08, 13.05], [9.95, 3.26, 9.35], [10.34, 9.59, 4.9], [9.83, 5.16, 0.98], [9.04, 6.16, 11.31], [9.41, 2.38, 12.99], [14.19, 0.32, 2.33], [0.33, 12.39, 13.87], [6.2, 6.29, 1.5], [6.91, 9.9, 12.96], [8.44, 8.96, 8.86], [13.53, 10.02, 11.5], [0.38, 4.33, 5.43], [5.65, 0.54, 3.85], [14.18, 1.47, 11.81], [11.79, 4.33, 4.02], [3.77, 11.21, 4.6], [13.07, 1.31, 7.73], [10.45, 1.37, 2.37], [9.28, 11.9, 2.18], [4.68, 9.4, 9.53], [9.83, 2.42, 6.06], [3.94, 13.27, 7.56], [12.2, 5.0, 12.54], [3.12, 4.07, 2.49]]}}, "density": {"method": "The volume that VASP's r²SCAN+rVV10 gave after the learned potential's quench.", "known_error": "It was about 4% under the measured density in 32 chalcogenide glasses and films.", "g_per_cm3": 4.96}, "thermal_conductivity": {"method": "Calculated by the harmonic theory of Allen and Feldman, in r²SCAN+rVV10 without spin, by our plane-wave PAW DFT code. That relaxed the cell's atoms again at its volume, to 0.003 eV/Å, and found its force constants by perturbation theory, at 300 eV and Γ. They were interpolated to 4×4×4 wavevectors, with the long-ranged forces of the Born charges. A mode's diffusivity sums its couplings to the others by the heat flux, and we gave that sum's delta function a Gaussian's standard deviation of 0.36 meV, which is four spacings of the lower half of the modes. The modes have Bose–Einstein statistics, and the structure is frozen at every temperature. Anharmonicity, the long free paths of sound waves, any electrons' heat and a film's interfaces are left out.", "known_error": "It usually reads low, and it failed its check on changes. For about 35 chalcogenide glasses and films at room temperature, it gave a median of about 0.75 of the measured value, and 0.6 to 1.15 for eight in ten. Most bulk selenides read about 0.7, as did Ge₂Sb₂Te₅, the best-measured film, while one laboratory's films and two Te-rich glasses mostly read high. It followed the changes among bulk Ge–Ga–Se glasses, but among like tellurides it did worse than assuming none. Other temperatures are unchecked, and many such glasses soften or crystallise below 600 K.", "at_300_k_w_per_m_k": 0.165, "along_x_y_and_z_at_300_k_w_per_m_k": [0.18, 0.177, 0.139], "by_temperature_w_per_m_k": {"100 K": 0.15, "150 K": 0.159, "200 K": 0.163, "250 K": 0.164, "300 K": 0.165, "400 K": 0.166, "500 K": 0.167, "600 K": 0.167}}, "dielectric_response": {"method": "Perturbation theory in r²SCAN+rVV10 by our DFT code, on one shifted k-point, with the ions' part from the harmonic modes at Γ. One soft mode can dominate that part in a cell.", "known_error": "These weren't checked against measurements, and defect levels in a quenched cell's gap can inflate them. In 99 chalcogenide cells the electronic constant was a median 6% above that of a method in VASP, and the static one 9%. In this cell, the program warned that the k-points may be too few for this response.", "electronic_dielectric_constant": 12.0, "static_dielectric_constant": 26.9, "mean_born_charges_e": {"Ge": 2.17, "Sb": 2.58, "Se": -2.05}}, "run_times": ["r²SCAN+rVV10 relaxation, perturbation theory with a field and Allen–Feldman sums in our DFT code (100 atoms): 1,055 s on 16 vCPUs (AMD EPYC)."]}